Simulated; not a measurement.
{"formula": "RbV4S8", "space_group": "C2/m", "property": "relaxed structure and formation energy", "method": {"name": "r²SCAN", "program": "dft", "known_error": "On magnetic metals in our tests, it missed measured formation enthalpies by 0.08 eV per atom and volumes by 2% on average. Its competing phases and elements may have used any of our builds. Put on one zero, their energies agreed within 0.13 meV per atom in nine of ten, but about one magnetic run in fifty ended in another state."}, "notes": ["A learned potential took the relaxation's first steps, and DFT finished it. No distortion of lower symmetry was looked for, except any that an order of spins or orbitals brings, so the crystal may be unstable against one.", "The hull is built from a list of measured and predicted phases of these elements, in the same method. Most of those were relaxed by a learned potential and then loosely by DFT, which in a few left the potential's cell as it was.", "In our tests the cohesive energies of 22 transition metals missed by 0.4 eV per atom on average, and a compound carries its elements' errors in proportion.", "A label such as V1 counts that element's sites, in the structure's order.", "The formation energy is relative to bcc Rb, bcc V and orthorhombic S₈.", "Our list of phases has no other structure of this formula, so none was compared.", "r²SCAN can give a metal moments that are too large, or that the real one lacks, and can choose the wrong order."], "caution": "Some of these results are doubtful; see the notes after them.", "structure": {"cell": {"a": 11.586, "b": 6.651, "c": 9.882, "beta": 122.94}, "sites": [["Rb", "2a", 0, 0, 0], ["V", "4h", 0, 0.2714, 0.5], ["V", "4i", 0.2617, 0, 0.4886], ["S", "4i", 0.0161, 0, 0.3469], ["S", "4i", 0.4997, 0, 0.3198], ["S", "8j", 0.2437, 0.244, 0.6688]], "relaxed_in": "r²SCAN", "before_relaxation": {"source": "a guess, made by putting other elements into another crystal's structure, and relaxing or resizing it with learned potentials", "space_group": "C2/m", "cell": {"a": 11.491, "b": 6.638, "c": 10.184, "beta": 123.23}, "sites": [["Rb", "2a", 0, 0, 0], ["V", "4h", 0, 0.2691, 0.5], ["V", "4i", 0.2571, 0, 0.4943], ["S", "4i", 0.0077, 0, 0.3452], ["S", "4i", 0.4998, 0, 0.3256], ["S", "8j", 0.2465, 0.2466, 0.6654]]}}, "values": {"formation_energy_eV_per_atom": -1.183, "energy_above_hull_meV_per_atom": 0, "cohesive_energy_eV_per_atom": 4.5, "band_gap_eV": 0.0, "states_at_fermi_level_per_eV_per_atom": 0.03, "unenhanced_sommerfeld_coefficient_mJ_per_K2_per_mol_of_atoms": 0.07, "density_g_per_cm3": 2.84, "volume_Å3_per_atom": 24.58, "magnetic_order": "ferromagnetic", "kind_of_order_is_decided_in_this_method": false, "net_moment_μB_per_formula_unit": 5.0, "dimensions_of_bonding": 3, "is_polar": false, "nearest_neighbours_Å": {"V–S": 2.28, "Rb–S": 3.33}, "neighbours": {"Rb": "6 S (2 at 3.33 and 4 at 3.44 Å)", "V1": "6 S (2 at 2.34, 2 at 2.38 and 2 at 2.43 Å) and 3 V (1 at 3.04 and 2 at 3.10 Å) [VS₆ octahedron, angles 84 to 99°]", "V2": "6 S at 2.28 to 2.50 Å and 2 V at 3.10 Å [VS₆ octahedron, angles 81 to 98°]", "S1": "3 V (1 at 2.39 and 2 at 2.43 Å) and 1 Rb at 3.33 Å", "S2": "3 V (2 at 2.34 and 1 at 2.35 Å)", "S3": "3 V (1 at 2.28, 1 at 2.38 and 1 at 2.50 Å) and 1 Rb at 3.44 Å"}, "lowest_mixture_of_other_formulas": [{"formula": "V5S8", "space_group": "C2/m", "share_of_atoms": 0.667, "formation_energy_eV_per_atom": -1.2, "structure_is_from": "the Materials Project"}, {"formula": "Rb3VS4", "space_group": "Pnma", "share_of_atoms": 0.205, "formation_energy_eV_per_atom": -1.4, "structure_is_from": "the Materials Project"}, {"formula": "VS4", "space_group": "C2/c", "share_of_atoms": 0.128, "formation_energy_eV_per_atom": -0.657, "structure_is_from": "the Materials Project"}], "energy_above_that_mixture_meV_per_atom": -12}, "notes_on_the_results": {"notes": ["The states at the Fermi level are averaged over about 0.1 eV. Its bands overlap so little that this average may be what gives it most of them, so they and the Sommerfeld coefficient are only rough.", "Through its 6 S, each V shares edges with 6 V. That count leaves out Rb.", "The relaxed crystal is itself among the listed phases, one built by analogy with a form of RbU₄S₈.", "The magnetic order is undecided, since the lowest states are too close to rank with confidence.", "Any gap is under 0.05 eV, as the valence and conduction bands touch or nearly do. They are at most 0.01 eV apart.", "Its bands, in r²SCAN, touch or overlap only slightly, and that functional can close a real gap."]}, "run_times": {"relaxation_and_ground_state": ["The learned potential PET-OMat, first guess at the structure, which DFT may not use (13 atoms): 8 s on 4 vCPUs (AMD EPYC).", "r²SCAN single point (13 atoms, 36 k-points, spin-polarised): 29 s on 4 vCPUs (Intel Xeon).", "r²SCAN single point, 26 runs: from 6 s (13 atoms, 144 k-points, light settings) to 1.8 min (26 atoms, 160 k-points, spin-polarised) on 16 vCPUs (Intel Xeon), summing to 18 min.", "r²SCAN relaxation, 3 runs (spin-polarised): from 13 s (13 atoms, 120 k-points, 2 steps) to 2.5 min (26 atoms, 72 k-points, 15 steps) on 16 vCPUs, summing to 3.4 min.", "r²SCAN single point (13 atoms, 144 k-points, spin-polarised, light settings): 4.6 min on 16 vCPUs (Intel Xeon).", "r²SCAN single point with band energies, 3 runs (13 atoms, 360 k-points, spin-polarised): from 13 s (bands at 16 k-points) to 60 s (bands at 218 k-points) on 16 vCPUs, summing to 1.9 min.", "Together these used 7.5 vCPU-hours."]}}